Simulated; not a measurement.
{"formula": "Ca3BiP", "space_group": "Pnma", "property": "lattice thermal conductivity", "of": {"temperature_K": 300}, "method": {"name": "the phonons' Boltzmann equation with three-phonon, four-phonon and isotope scattering, and wave-like tunnelling between branches, on forces from r²SCAN+rVV10", "program": "The DFT code, phono3py 4.13 and FourPhonon 1.3, with our own scripts for the force constants", "known_error": "In our test of r²SCAN near 300 K on 44 crystals that are bonded in three dimensions, it lay typically 13% above single crystals' measured values and 50% above polycrystals', and one in ten was off by a factor of 2."}, "notes": ["The crystal is taken as perfectly ordered, and any mixing of its elements on one kind of site, as in a solid solution, would usually lower the conductivity, and greatly if their masses differ widely.", "The conductivity is a mean over directions, for the perfect lattice as it is at 0 K, whether or not that survives to this temperature.", "The force constants were fitted to the forces in 70 randomly displaced supercells, with Born charges found by perturbation theory with r²SCAN.", "The strongest bonds set the cubic forces' share, which says little of a loosely held atom.", "The carriers' medians are weighted by the heat that each mode carries, and that of the free path needn't be the product of the other two. These medians follow whichever modes still carry the heat, so more scattering can raise them.", "Branches are counted from the lowest at each wavevector.", "The phonons' mesh has 315 wavevectors, and a listed mode's share of the heat is that of all its equivalent wavevectors together. The modes nearest Γ also stand for the longer waves that the mesh misses, so their shares, and those of the lowest frequencies, depend on the mesh.", "Tunnelling between branches is in the conductivity, and is left out of the shares of the heat and of the medians.", "An element's sites are numbered in the order in which the structure lists them.", "Wavevectors q are in the reciprocal axes of the conventional cell.", "The vibrations are calculated without spin–orbit coupling, which can shift them with such heavy atoms.", "The remaining notes are on the crystal's structure and ground state.", "Without spin–orbit coupling, the gap in r²SCAN+rVV10 of a compound of Pb, Bi or Po can be far wider than the real one, as it is in PbTe and Bi₂Te₃.", "With spin–orbit coupling a gap in r²SCAN+rVV10 is usually too narrow, so it needn't be nearer the real one than the gap without."], "values": {"conductivity_W_per_m_K": 1.3, "conductivity_by_axis_W_per_m_K": {"a": 1.2, "b": 1.4, "c": 1.2}, "isotopically_pure_conductivity_W_per_m_K": 1.3, "conductivity_in_100_nm_grains_W_per_m_K": 1.1, "conductivity_by_axis_within_one_100_nm_grain_W_per_m_K": {"a": 1.0, "b": 1.2, "c": 1.0}, "frequency_below_which_heat_is_carried_in_100_nm_grains_cm-1": {"50%": 143, "90%": 246}, "percent_of_heat_by_the_lowest_three_branches_in_100_nm_grains": 32, "lattice_thermal_diffusivity_mm2_per_s": 1.0, "isochoric_heat_capacity_MJ_per_m3_K": 1.26, "heat_carriers": {"median_free_path_nm": 4.1, "median_speed_km_per_s": 1.9, "median_lifetime_ps": 2.0, "percent_of_heat_capacity_that_carries_half_the_heat": 3.7}, "frequency_below_which_heat_is_carried_cm-1": {"50%": 107, "90%": 238}, "percent_of_heat_by_frequency_cm-1": {"0 to 50": 45, "50 to 100": 4, "100 to 150": 11, "150 to 200": 16, "200 to 250": 17, "250 to 300": 5, "over 300": 3}, "percent_of_heat_by_branch": {"1": 15, "2": 14, "3": 14, "4": 1, "5": 0, "6": 0, "7 to 60": 56}, "modes_that_carry_the_most_heat": [{"branch": 3, "at": "q = (0, 0, 1/9)", "equivalent_wavevectors": 2, "frequency_cm-1": 19, "speed_km_per_s": 3.6, "lifetime_ps": 44, "percent_of_heat": 3.3}, {"branch": 3, "at": "q = (1/7, 0, 0)", "equivalent_wavevectors": 2, "frequency_cm-1": 24, "speed_km_per_s": 3.3, "lifetime_ps": 29, "percent_of_heat": 2.5}, {"branch": 3, "at": "q = (1/7, 0, 1/9)", "equivalent_wavevectors": 4, "frequency_cm-1": 31, "speed_km_per_s": 3.0, "lifetime_ps": 17, "percent_of_heat": 2.0}, {"branch": 3, "at": "q = (0, 1/5, 0)", "equivalent_wavevectors": 2, "frequency_cm-1": 25, "speed_km_per_s": 3.5, "lifetime_ps": 18, "percent_of_heat": 1.8}, {"branch": 2, "at": "q = (0, 1/5, 0)", "equivalent_wavevectors": 2, "frequency_cm-1": 16, "speed_km_per_s": 2.5, "lifetime_ps": 36, "percent_of_heat": 1.8}, {"branch": 1, "at": "q = (0, 1/5, 1/9)", "equivalent_wavevectors": 4, "frequency_cm-1": 18, "speed_km_per_s": 1.9, "lifetime_ps": 35, "percent_of_heat": 1.7}, {"branch": 1, "at": "q = (0, 1/5, 0)", "equivalent_wavevectors": 2, "frequency_cm-1": 15, "speed_km_per_s": 2.2, "lifetime_ps": 41, "percent_of_heat": 1.6}, {"branch": 1, "at": "q = (1/7, 0, 0)", "equivalent_wavevectors": 2, "frequency_cm-1": 15, "speed_km_per_s": 2.4, "lifetime_ps": 35, "percent_of_heat": 1.6}], "heat_capacity_weighted_anharmonic_linewidth_percent_of_frequency": 3.6, "cubic_forces_at_classical_thermal_displacements_percent_of_harmonic": 19, "four_phonon_percent_of_heat_carrying_phonons_scattering": 10, "tunnelling_percent_of_conductivity": 17}, "structure": {"cell": {"a": 7.785, "b": 10.643, "c": 7.479}, "sites": [["Ca", "4c", 0.0385, 0.25, 0.0992], ["Ca", "8d", 0.1986, 0.0506, 0.6961], ["Bi", "4c", 0.4391, 0.25, 0.9842], ["P", "4a", 0, 0, 0]], "relaxed_in": "r²SCAN+rVV10", "starting_structure": "a calculated one from the Open Quantum Materials Database"}, "ground_state": {"method": "r²SCAN+rVV10", "program": "dft", "energy_above_hull_meV_per_atom": 0, "magnetic_order": "none"}, "notes_on_the_results": {"notes": ["The conductivity would be 10% higher without four-phonon scattering, and 1% lower in the relaxation-time approximation.", "Our own correction for the longest sound waves, which phono3py's mesh samples poorly, gives 9% of the conductivity.", "The grains' walls are taken to scatter every phonon. The conductivity in grains includes 0.21 W/(m K) of tunnelling, which was calculated again with the walls' scattering added to the modes' widths. The values by axis within one grain include tunnelling.", "Tunnelling isn't calculated again for the mean values without four-phonon scattering and with one isotope of each element, but is held at 0.21 W/(m K).", "By the fitted force constants, the lowest optical mode at Γ is 39 cm⁻¹, with 80% of its kinetic energy on Bi and 19% on Ca (18% on Ca2); and the lowest mode of the waves that double the cell, at q = (1/2, 0, 1/2), is 26 cm⁻¹, with 76% of its kinetic energy on Bi and 22% on Ca (19% on Ca1). Under 40 cm⁻¹ the fit can be off by tens of cm⁻¹, and can hide a weak instability. A mode can be low because its atoms are heavy, so these shares needn't show which atom is held most loosely.", "A separate calculation of its harmonic spectrum, by frozen waves, found no imaginary mode at its own wavevectors."]}, "run_times": {"this_property": ["Drawing of randomly displaced supercells: 1 s on 4 vCPUs (AMD EPYC).", "r²SCAN+rVV10 single point, 74 runs: from 12 s (60 atoms, 6 k-points) to 69 s (100 atoms, 2×2×2 k-mesh) on 16 vCPUs (AMD EPYC), summing to 39 min.", "r²SCAN DFPT permittivity and Born charges with their ground state (20 atoms, 36 k-points, further k-points of its own for the field's response): 1.9 min on 16 vCPUs (AMD EPYC).", "phono3py and FourPhonon, phonon Boltzmann transport with three-phonon scattering and randomly sampled four-phonon processes, after a fit of force constants to given forces (20 atoms, 315 three-phonon q-points): 5.3 min on 16 vCPUs (AMD EPYC).", "Together these used 12 vCPU-hours."]}}